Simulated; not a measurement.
{"formula": "La2Cu4Ge3As", "space_group": "P4mm", "property": "electric field gradients and quadrupole couplings", "method": {"name": "r²SCAN", "program": "dft", "known_error": "In our tests on 74 crystals, 83 quadrupole couplings of various elements lay typically 10% from the measured ones, and within 25% four times in five, though small ones can be far off."}, "notes": ["The gradients are for atoms at rest. Vzz is the tensor's principal value of largest size. A coupling is the size of eQVzz/h, for the isotope's tabulated quadrupole moment Q (Stone, IAEA, INDC(NDS)-0833, 2021). A site's number counts its element's sites in the structure's order."], "values": {"sites": {"La1": {"Vzz_1e21_V_per_m2": 1.34, "asymmetry": 0.0, "isotope": "139La", "quadrupole_coupling_size_MHz": 6.66, "highest_NQR_line_MHz": 1.43}, "La2": {"Vzz_1e21_V_per_m2": 2.65, "asymmetry": 0.0, "isotope": "139La", "quadrupole_coupling_size_MHz": 13.2, "highest_NQR_line_MHz": 2.83}, "Cu1": {"Vzz_1e21_V_per_m2": -1.21, "asymmetry": 0.46, "Vzz_axis": "along c", "isotope": "63Cu", "quadrupole_coupling_size_MHz": 6.45, "highest_NQR_line_MHz": 3.34}, "Cu2": {"Vzz_1e21_V_per_m2": 1.27, "asymmetry": 0.07, "Vzz_axis": "at right angles to c", "isotope": "63Cu", "quadrupole_coupling_size_MHz": 6.74, "highest_NQR_line_MHz": 3.37}, "Ge1": {"Vzz_1e21_V_per_m2": 8.4, "asymmetry": 0.0, "isotope": "73Ge", "quadrupole_coupling_size_MHz": 39.8, "highest_NQR_line_MHz": 6.64}, "Ge2": {"Vzz_1e21_V_per_m2": 8.43, "asymmetry": 0.0, "isotope": "73Ge", "quadrupole_coupling_size_MHz": 39.9, "highest_NQR_line_MHz": 6.66}, "Ge3": {"Vzz_1e21_V_per_m2": 15.0, "asymmetry": 0.0, "isotope": "73Ge", "quadrupole_coupling_size_MHz": 71.1, "highest_NQR_line_MHz": 11.9}, "As": {"Vzz_1e21_V_per_m2": 12.8, "asymmetry": 0.0, "isotope": "75As", "quadrupole_coupling_size_MHz": 96.3, "highest_NQR_line_MHz": 48.2}}}, "structure": {"cell": {"a": 4.221, "c": 10.177}, "sites": [["La", "1a", 0, 0, 0], ["La", "1b", 0.5, 0.5, 0.4987], ["Cu", "2c", 0.5, 0, 0.2481], ["Cu", "2c", 0.5, 0, 0.7444], ["Ge", "1a", 0, 0, 0.3722], ["Ge", "1a", 0, 0, 0.6214], ["Ge", "1b", 0.5, 0.5, 0.1295], ["As", "1b", 0.5, 0.5, 0.8771]], "relaxed_in": "r²SCAN", "starting_structure": "a calculated one, made by putting other elements into a structure from the Materials Project or the Crystallography Open Database and relaxing it with the learned potential PET-OMat"}, "ground_state": {"method": "r²SCAN", "program": "dft", "energy_above_hull_meV_per_atom": 32, "magnetic_order": "none"}, "notes_on_the_results": {"notes": ["By Löwdin's projections, Cu1's d orbitals hold 9.70 electrons, and dxy + dx²−y² − (dxz + dyz)/2 − dz² is +0.02, with z along the axis of Vzz; Cu2's d orbitals hold 9.73 electrons, and dxy + dx²−y² − (dxz + dyz)/2 − dz² is −0.01, with z along the axis of Vzz. These counts move charge from anions to cations, so they compare only between sites with like neighbours, and to about 0.03 electron. A positive imbalance makes Vzz more positive, but uneven p orbitals, which aren't counted, often outweigh it.", "At La1, La2, Ge1, Ge2, Ge3 and As, a coarser mesh of k-points may change the gradient by up to a quarter, or by 0.04 × 10²¹ V/m² where it is small."]}, "run_times": {"this_property": ["r²SCAN single point with electric field gradients (10 atoms, 2,250 k-points): 35 s on 16 vCPUs (AMD EPYC).", "r²SCAN single point with electric field gradients (10 atoms, 1,024 k-points): 72 s on 4 vCPUs (AMD EPYC).", "r²SCAN single point (10 atoms, 486 k-points): 54 s on 4 vCPUs (AMD EPYC).", "Together these used 18 vCPU-minutes."]}}